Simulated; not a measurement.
{"formula": "Ba2IrAgC", "space_group": "P4/mmm", "property": "band gap", "method": {"name": "HSE06, without phonons or spin–orbit coupling", "program": "dft", "known_error": "In our tests HSE06 closed several narrow gaps, of up to 0.3 eV, and an optical one of 0.75 eV. A zero can also be false where the real crystal has a lower symmetry."}, "structure": {"cell": {"a": 5.874, "c": 3.864}, "sites": [["Ba", "2e", 0, 0.5, 0.5], ["Ir", "1a", 0, 0, 0], ["Ag", "1c", 0.5, 0.5, 0], ["C", "1b", 0, 0, 0.5]], "relaxed_in": "r²SCAN", "starting_structure": "a calculated one from the Alexandria database"}, "values": {"band_gap_eV": 0.0, "band_gap_with_spin_orbit_eV": null}, "ground_state": {"method": "r²SCAN", "program": "dft", "energy_above_hull_meV_per_atom": 34, "band_gap_eV": 0.0, "band_gap_with_spin_orbit_eV": 0.0, "magnetic_order": "none"}, "notes_on_the_results": {"notes": ["HSE06 with spin–orbit coupling wasn't run, since so plain a metal would have no gap with it either."]}, "run_times": {"this_property": ["HSE06 single point with band energies (5 atoms, 175 k-points, bands at 9 k-points): 13 s on 16 vCPUs (AMD EPYC)."]}}